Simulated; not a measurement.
{"formula": "MgZn2Se3", "space_group": "Cc", "property": "electric field gradients and quadrupole couplings", "method": {"name": "r²SCAN", "program": "dft", "known_error": "In our tests on 74 crystals, 83 quadrupole couplings of various elements lay typically 10% from the measured ones, and within 25% four times in five, though small ones can be far off."}, "notes": ["The gradients are for atoms at rest. Vzz is the tensor's principal value of largest size. A coupling is the size of eQVzz/h, for the isotope's tabulated quadrupole moment Q (Stone, IAEA, INDC(NDS)-0833, 2021). A site's number counts its element's sites in the structure's order.", "The remaining notes are on the crystal's structure and ground state.", "The gap in r²SCAN is typically 20 to 30% too narrow, by our tests."], "caution": "Some of these results are doubtful; see the notes after them.", "structure": {"cell": {"a": 7.051, "b": 12.24, "c": 7.043, "beta": 109.34}, "sites": [["Mg", "4a", 0, 0.0857, 0], ["Zn", "4a", 0.0008, 0.2526, 0.5004], ["Zn", "4a", 0.0018, 0.4172, 0.0004], ["Se", "4a", 0.3699, 0.4111, 0.1162], ["Se", "4a", 0.3714, 0.2432, 0.629], ["Se", "4a", 0.386, 0.0824, 0.1296]], "relaxed_in": "r²SCAN", "starting_structure": "a calculated one from the Alexandria database"}, "values": {"sites": {"Mg": {"Vzz_1e21_V_per_m2": 0.128, "asymmetry": 0.18, "isotope": "25Mg", "quadrupole_coupling_size_MHz": 0.617, "highest_NQR_line_MHz": 0.184}, "Zn1": {"Vzz_1e21_V_per_m2": 0.37, "asymmetry": 1.0, "isotope": "67Zn", "quadrupole_coupling_size_MHz": 1.08, "highest_NQR_line_MHz": 0.286}, "Zn2": {"Vzz_1e21_V_per_m2": -0.52, "asymmetry": 0.33, "Vzz_axis": "at 44° to its shortest bond (to Se)", "isotope": "67Zn", "quadrupole_coupling_size_MHz": 1.54, "highest_NQR_line_MHz": 0.451}, "Se1": {"Vzz_1e21_V_per_m2": -7.87, "asymmetry": 0.95}, "Se2": {"Vzz_1e21_V_per_m2": -8.6, "asymmetry": 0.13}, "Se3": {"Vzz_1e21_V_per_m2": -8.11, "asymmetry": 0.12}}}, "ground_state": {"method": "r²SCAN", "program": "dft", "energy_above_hull_meV_per_atom": 13, "magnetic_order": "none"}, "notes_on_the_results": {"notes": ["Where the asymmetry is near 1, Vzz's sign and axis say little."]}, "run_times": {"this_property": ["r²SCAN single point with electric field gradients (12 atoms, 135 k-points): 39 s on 4 vCPUs (Intel Xeon)."]}}